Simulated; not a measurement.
{"formula": "K3LiPa2S6", "space_group": "C2/m", "property": "relaxed structure and formation energy", "method": {"name": "r²SCAN+rVV10", "program": "dft", "known_error": "On compounds of Pa to Cm in our tests, with or without rVV10, it missed over 50 measured formation enthalpies by 0.07 to 0.08 eV per atom and 147 volumes by 2.2% on average. Its competing phases and elements may have used any of our builds. Put on one zero, their energies agreed within 0.13 meV per atom in nine of ten, but about one magnetic run in fifty ended in another state."}, "notes": ["A learned potential took the relaxation's first steps, and DFT finished it. No distortion of lower symmetry was looked for, except any that an order of spins or orbitals brings, so the crystal may be unstable against one.", "The values with spin–orbit coupling rest on a further run, with no atom moved and the spins started along c. All the others leave it out. With Pa to Cm we haven't tested the coupling's effect on the formation energy against measurement, and it can differ much between functionals and between programs.", "The hull is built from a list of measured and predicted phases of these elements, in the same method. Most of those were relaxed by a learned potential and then loosely by DFT, which in a few left the potential's cell as it was.", "In our tests the cohesive energies of Th to Cm missed by up to 1 eV per atom.", "A label such as K1 counts that element's sites, in the structure's order.", "The formation energy is relative to bcc K, bcc Li, tetragonal Pa and orthorhombic S₈.", "Our list of phases has no other structure of this formula, so none was compared.", "Few compounds of Pa have been made, so a missing competing phase is likelier than usual.", "A partly filled 5f shell has several states in r²SCAN, and a calculation can end in one that is up to 0.1 eV per atom above the lowest, with another gap and another ranking of the magnetic orders.", "The moments on protactinium are the spins alone, without the orbital moment, which opposes the spin and is usually as large or larger. The real moments on protactinium, and their order, may be quite different, or they may vanish.", "Protactinium has no stable isotope, so this crystal is radioactive.", "With spin–orbit coupling a gap in r²SCAN+rVV10 is usually too narrow, so it needn't be nearer the real one than the gap without.", "r²SCAN+rVV10 can choose the wrong magnetic order, or give one to a crystal that really has none."], "structure": {"cell": {"a": 7.065, "b": 12.243, "c": 7.601, "beta": 107.89}, "sites": [["K", "2a", 0, 0, 0], ["K", "4g", 0, 0.3402, 0], ["Li", "2d", 0, 0.5, 0.5], ["Pa", "4h", 0, 0.1672, 0.5], ["S", "4i", 0.2235, 0, 0.7026], ["S", "8j", 0.2417, 0.3269, 0.7064]], "relaxed_in": "r²SCAN+rVV10", "before_relaxation": {"source": "a calculated one from the Alexandria database", "space_group": "C2/m", "cell": {"a": 7.052, "b": 12.221, "c": 7.713, "beta": 107.64}, "sites": [["K", "2a", 0, 0, 0], ["K", "4g", 0, 0.3397, 0], ["Li", "2d", 0, 0.5, 0.5], ["Pa", "4h", 0, 0.1671, 0.5], ["S", "4i", 0.2203, 0, 0.6999], ["S", "8j", 0.2415, 0.3259, 0.7026]]}}, "values": {"formation_energy_eV_per_atom": -1.78, "energy_above_hull_meV_per_atom": 8, "cohesive_energy_eV_per_atom": 4.83, "band_gap_eV": 0.78, "gap_is_direct": false, "least_direct_gap_eV": 0.8, "density_g_per_cm3": 4.13, "volume_Å3_per_atom": 26.07, "magnetic_order": "antiferromagnetic", "kind_of_order_is_decided_in_this_method": true, "net_moment_μB_per_formula_unit": 0.0, "formation_energy_with_spin_orbit_eV_per_atom": -1.778, "band_gap_with_spin_orbit_eV": 0.62, "dimensions_of_bonding": 3, "is_polar": false, "nearest_neighbours_Å": {"Pa–S": 2.75, "Li–S": 2.84, "K–S": 3.13}, "neighbours": {"K1": "6 S (2 at 3.13 and 4 at 3.21 Å) [KS₆ octahedron, angles 79 to 101°]", "K2": "6 S (2 at 3.16, 2 at 3.17 and 2 at 3.20 Å) [KS₆ octahedron, angles 78 to 104°]", "Li": "6 S (2 at 2.84 and 4 at 2.87 Å) [LiS₆ octahedron, angles 84 to 96°]", "Pa": "6 S at 2.75 Å [PaS₆ octahedron, angles 84 to 94°]", "S1": "2 Pa at 2.75 Å, 1 Li at 2.84 Å and 3 K (1 at 3.13 and 2 at 3.17 Å)", "S2": "2 Pa at 2.75 Å, 1 Li at 2.87 Å and 3 K (1 at 3.16, 1 at 3.20 and 1 at 3.21 Å)"}, "shortest_distances_of_other_pairs_Å": {"K–K": 3.91}, "lowest_mixture_of_other_formulas": [{"formula": "K2PaS3", "space_group": "C2/m", "share_of_atoms": 0.667, "formation_energy_eV_per_atom": -1.804, "structure_is_from": "Alexandria"}, {"formula": "KLiPa2S5", "space_group": "I4/mcm", "share_of_atoms": 0.25, "formation_energy_eV_per_atom": -1.838, "structure_is_from": "Alexandria"}, {"formula": "Li2S", "space_group": "Fm-3m", "share_of_atoms": 0.083, "formation_energy_eV_per_atom": -1.511, "structure_is_from": "the Materials Project"}], "energy_above_that_mixture_meV_per_atom": 8}, "notes_on_the_results": {"notes": ["Through its 6 S, Li shares edges with 6 Pa. Through its 6 S, Pa shares edges with 3 Li and 3 Pa. That count leaves out K.", "The band gap is indirect, from the zone-boundary point k = (0, 1, 0) to the zone-boundary point k = (0.5, 0.5, −0.5). The least direct gap lies at the zone-boundary point k = (0, 1, 0). r²SCAN puts the filled 5f levels of protactinium too high and the empty ones too low, so the real gap may be much wider than r²SCAN's. Here k is in the reciprocal axes of the conventional cell."]}, "run_times": {"relaxation_and_ground_state": ["The learned potential PET-MAD, first guess at the structure, which DFT may not use (12 atoms): 17 s on 4 vCPUs (Intel Xeon).", "r²SCAN+rVV10 single point, 2 runs (12 atoms): 17 s (80 k-points, light settings) and 21 s (40 k-points, spin-polarised) on 4 vCPUs (Intel Xeon).", "r²SCAN+rVV10 single point, 13 runs (spin-polarised): from 8 s (12 atoms, 80 k-points, light settings) to 31 s (24 atoms, 40 k-points, light settings) on 16 vCPUs (Intel Xeon), summing to 3.6 min.", "r²SCAN+rVV10 relaxation, 5 runs (12 atoms, spin-polarised): from 17 s (80 k-points, 3 steps) to 39 s (80 k-points, 6 steps) on 16 vCPUs (Intel Xeon), summing to 2.2 min.", "r²SCAN+rVV10 single point with band energies, 3 runs (12 atoms, spin-polarised): from 12 s (36 k-points, bands at 10 k-points) to 56 s (135 k-points, bands at 152 k-points) on 16 vCPUs (Intel Xeon), summing to 95 s.", "r²SCAN+rVV10+SOC single point with band energies, 2 runs (12 atoms, 36 k-points): 27 s (bands at 10 k-points) and 55 s (with a search for the band edges over many further k-points) on 16 vCPUs (Intel Xeon).", "Together these used 2.4 vCPU-hours."]}}